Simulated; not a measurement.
{"formula": "Ba5Sb2O9(O2)", "space_group": "C2/c", "property": "relaxed structure and formation energy", "method": {"name": "r²SCAN", "program": "dft", "known_error": "On oxides and halides in our tests, it missed measured formation enthalpies by 0.07 eV per atom and volumes by 1% on average. Its competing phases and elements may have used any of our builds. Put on one zero, their energies agreed within 0.13 meV per atom in nine of ten, but about one magnetic run in fifty ended in another state."}, "notes": ["A learned potential took the relaxation's first steps, and DFT finished it. No distortion of lower symmetry was looked for, except any that an order of spins or orbitals brings, so the crystal may be unstable against one.", "The values with spin–orbit coupling rest on a further run, with no atom moved. All the others leave it out.", "The hull is built from a list of measured and predicted phases of these elements, in the same method. Most of those were relaxed by a learned potential and then loosely by DFT, which in a few left the potential's cell as it was.", "A label such as Ba1 counts that element's sites, in the structure's order.", "The formation energy is relative to bcc Ba, rhombohedral Sb and O₂ molecules.", "Our list of phases has no other structure of this formula, so none was compared.", "The gap in r²SCAN is typically 20 to 30% too narrow, by our tests."], "structure": {"cell": {"a": 6.087, "b": 10.504, "c": 18.36, "beta": 91.73}, "sites": [["Ba", "4e", 0, 0.1629, 0.25], ["Ba", "8f", -0.0004, 0.4998, 0.3645], ["Ba", "8f", 0.0083, 0.1641, 0.4775], ["Sb", "8f", 0.01, 0.1677, 0.6715], ["O", "4e", 0, 0.6871, 0.25], ["O", "8f", 0.0221, 0.0061, 0.6221], ["O", "8f", 0.1053, 0.4635, 0.5003], ["O", "8f", 0.2136, 0.2452, 0.891], ["O", "8f", 0.2158, 0.0984, 0.7559], ["O", "8f", 0.242, 0.2542, 0.3741]], "relaxed_in": "r²SCAN", "before_relaxation": {"source": "a guess, made by putting other elements into another crystal's structure, and relaxing or resizing it with learned potentials", "space_group": "C2/c", "cell": {"a": 6.089, "b": 10.515, "c": 18.331, "beta": 91.75}, "sites": [["Ba", "4e", 0, 0.1615, 0.25], ["Ba", "8f", 0.0001, 0.499, 0.365], ["Ba", "8f", 0.0079, 0.1638, 0.4779], ["Sb", "8f", 0.0113, 0.1685, 0.6713], ["O", "4e", 0, 0.6865, 0.25], ["O", "8f", 0.025, 0.0071, 0.6212], ["O", "8f", 0.1056, 0.464, 0.5005], ["O", "8f", 0.2109, 0.2467, 0.8919], ["O", "8f", 0.2157, 0.0985, 0.7565], ["O", "8f", 0.2384, 0.2539, 0.3737]]}}, "values": {"formation_energy_eV_per_atom": -2.44, "energy_above_hull_meV_per_atom": 0, "cohesive_energy_eV_per_atom": 5.02, "band_gap_eV": 3.56, "gap_is_direct": true, "least_direct_gap_eV": 3.56, "density_g_per_cm3": 6.26, "volume_Å3_per_atom": 16.3, "magnetic_order": "none", "formation_energy_with_spin_orbit_eV_per_atom": -2.435, "band_gap_with_spin_orbit_eV": 3.57, "least_direct_gap_with_spin_orbit_eV": 3.57, "dimensions_of_bonding": 3, "is_polar": false, "nearest_neighbours_Å": {"O–O": 1.49, "Sb–O": 1.93, "Ba–O": 2.55}, "neighbours": {"Ba1": "12 O at 2.84 to 3.31 Å [BaO₁₂ anticuboctahedron]", "Ba2": "11 O at 2.58 to 3.19 Å", "Ba3": "9 O at 2.55 to 3.27 Å", "Sb": "6 O at 1.93 to 2.10 Å [SbO₆ octahedron, angles 77 to 97°]", "O1 and O5": "2 Sb at 2.08 to 2.10 Å (87 to 88° apart) and 4 Ba at 2.80 to 3.05 Å", "O2 and O4": "1 Sb at 1.93 Å and 5 Ba (1 at 2.55 to 2.56 and 4 at 2.92 to 3.31 Å)", "O3": "1 O at 1.49 Å and 5 Ba (3 at 2.58 to 2.73 and 2 at 3.23 to 3.27 Å)", "O6": "1 Sb at 1.93 Å and 5 Ba at 2.59 to 3.20 Å"}, "shortest_distances_of_other_pairs_Å": {"Sb–Sb": 2.89, "Ba–Ba": 3.53, "Ba–Sb": 3.54}, "lowest_mixture_of_other_formulas": [{"formula": "Ba4Sb2O9", "space_group": "P6_3/m", "share_of_atoms": 0.833, "formation_energy_eV_per_atom": -2.485, "structure_is_by_analogy": true}, {"formula": "BaO2", "space_group": "I4/mmm", "share_of_atoms": 0.167, "formation_energy_eV_per_atom": -2.087, "structure_is_from": "the Materials Project"}], "energy_above_that_mixture_meV_per_atom": -21}, "notes_on_the_results": {"notes": ["Through its 12 O, Ba1 shares faces with 8 Ba and 6 Sb, and corners with 12 Ba. Through its 11 O, Ba2 shares faces with 10 Ba and 3 Sb, an edge with 1 Ba, and corners with 6 Ba and 3 Sb. Through its 9 O, Ba3 shares faces with 9 Ba and 1 Sb, an edge with 1 Ba, and corners with 5 Ba and 3 Sb. Through its 6 O, Sb shares faces with 7 Ba and 1 Sb, and corners with 6 Ba.", "The relaxed crystal is itself among the listed phases, one built by analogy with a form of Ba₅Nb₂O₁₁.", "No moments survive from a start with parallel spins.", "The band gap is direct, at Γ."]}, "run_times": {"relaxation_and_ground_state": ["The learned potential PET-MAD, first guess at the structure, which DFT may not use (36 atoms): 17 s on 4 vCPUs (AMD EPYC).", "r²SCAN single point, 2 runs (36 atoms): 18 s (64 k-points) and 20 s (24 k-points, spin-polarised) on 16 vCPUs (AMD EPYC).", "r²SCAN single point (36 atoms, 12 k-points): 18 s on 4 vCPUs (AMD EPYC).", "r²SCAN relaxation (36 atoms, 24 k-points, 5 steps): 15 s on 16 vCPUs (AMD EPYC).", "r²SCAN single point with band energies, 2 runs (36 atoms, 24 k-points): 12 s (bands at 11 k-points) and 24 s (bands at 49 k-points) on 16 vCPUs (AMD EPYC).", "r²SCAN+SOC single point with band energies (36 atoms, 12 k-points, bands at 11 k-points): 29 s on 16 vCPUs (AMD EPYC).", "Together these used 34 vCPU-minutes."]}}